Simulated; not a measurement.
{"formula": "GaCrF6", "space_group": "R-3", "property": "dielectric response", "method": {"name": "r²SCAN+U (U = 1 eV on Cr) finite displacements for the vibrations and the Born charges, by forces and Berry phases, and HSE06 perturbation theory for the electronic permittivity, at 0 K, in its magnetic order", "program": "dft", "known_error": "In our tests of this method on magnetic insulators in which HSE06 gave a value, most of them with a U, the electronic permittivity was typically 5% from the measured one (12 crystals, whose mean errors reached 10%), and the static one typically 7% (15, many measured at room temperature, whose mean errors reached 21%)."}, "notes": ["Perturbation theory here doesn't take r²SCAN with spin, so the electronic permittivity is HSE06's, on the same structure.", "The indices and the reflectance, at normal incidence, hold well below the gap and above the vibrations, and the polarisability is by Clausius and Mossotti's relation. A single permittivity is a mean over directions, and the single index and the reflectance follow from the mean electronic permittivity. The principal indices are listed lowest first, and the birefringence is their spread.", "Tensors have x along a and y in the plane of a and b, and a Born tensor is that of the atom at its site's listed position, with a row for each direction of the field.", "The listed frequencies are harmonic, at Γ and transverse, with each degenerate set given once. Stability away from Γ wasn't calculated.", "The remaining notes are on the crystal's structure and ground state.", "In our tests on five chlorides and bromides, the gap in r²SCAN with a U was up to 1.5 eV too narrow. We have tested no fluoride, whose gap may be several eV too narrow.", "r²SCAN+U can choose the wrong magnetic order, or give one to a crystal that really has none."], "structure": {"cell": {"a": 4.938, "c": 13.195}, "sites": [["Ga", "3a", 0, 0, 0], ["Cr", "3b", 0, 0, 0.5], ["F", "18f", 0.0023, 0.3776, 0.7494]], "relaxed_in": "r²SCAN+U (U = 1 eV on Cr)", "starting_structure": "a calculated one, made by putting other elements into a structure from the Materials Project or the Crystallography Open Database and relaxing it with the learned potential PET-OMat"}, "values": {"static_permittivity": 5.57, "electronic_permittivity": 2.35, "ionic_permittivity": 3.23, "refractive_index": 1.53, "principal_refractive_indices": [1.527, 1.527, 1.541], "birefringence": 0.014, "reflectance_below_the_gap": 0.044, "electronic_polarisability_Å3_per_formula_unit": 6.87, "static_permittivity_tensor": [[5.32, 0, 0], [0, 5.32, 0], [0, 0, 6.07]], "electronic_permittivity_tensor": [[2.33, 0, 0], [0, 2.33, 0], [0, 0, 2.38]], "born_charges_e": [{"site": "Ga", "mean": 3.44, "tensor": [[3.37, 0.45, 0], [-0.45, 3.37, 0], [0, 0, 3.59]]}, {"site": "Cr", "mean": 3.29, "tensor": [[3.24, -0.3, 0], [0.3, 3.24, 0], [0, 0, 3.37]]}, {"site": "F", "mean": -1.12, "tensor": [[-1.37, -0.35, 0.64], [-0.3, -0.83, 0.3], [0.63, 0.3, -1.16]]}], "infrared_active_frequencies_cm-1": [199, 230, 249, 255, 409, 411, 546, 555], "permittivity_that_each_adds": [0.25, 0.55, 0.78, 0.25, 0.29, 0.0, 0.43, 0.67], "other_optical_frequencies_cm-1": [149, 244, 297, 330, 481, 656], "highest_polar_longitudinal_frequency_cm-1": 696}, "ground_state": {"method": "r²SCAN+U", "program": "dft", "energy_above_hull_meV_per_atom": 1, "magnetic_order": "ferromagnetic"}, "notes_on_the_results": {"notes": ["Of the 3.23 that the ions add to the mean permittivity, 0.78 comes from the vibration at 249 cm⁻¹ (kinetic energy 42% F, 38% Ga and 20% Cr), 0.67 from that at 555 cm⁻¹ (81% F and 16% Cr) and 0.55 from that at 230 cm⁻¹ (64% F and 36% Ga). The lowest vibration that adds 0.1 or more is at 199 cm⁻¹ (94% F), and adds 0.25. The polar vibrations' mean frequency, weighted by what each adds and taken over inverse squares, is 289 cm⁻¹.", "The lowest optical vibration's kinetic energy is 100% F, and the highest one's 100% F.", "The structure's symmetry forbids piezoelectricity.", "For comparison, the crystal was relaxed again and calculated wholly in PBEsol, with a U of 2.8 eV on Cr. Its volume there is 1.5% larger. Its gap on the k-mesh is then 3.01 eV. That gives a mean electronic permittivity of 2.63 and a static one of 6.07, with the lowest vibration at 136 cm⁻¹. That relaxation, and any run in PBEsol with phonons or Berry phases, count in this record's times, but not in its values."]}, "run_times": {"this_property": ["r²SCAN+U finite-difference Γ-point phonons with their ground state (8 atoms, 100 k-points, spin-polarised): 33 s on 16 vCPUs (AMD EPYC).", "r²SCAN+U single point with Berry-phase polarisation, 9 runs (8 atoms, 5×5×5 k-mesh, spin-polarised): 7 to 19 s each on 4 vCPUs (AMD EPYC), summing to 2.6 min.", "HSE06 single point (8 atoms, 3×3×3 k-mesh, spin-polarised): 8 s on 16 vCPUs (AMD EPYC).", "HSE06 DFPT permittivity and Born charges with their ground state (8 atoms, 3×3×3 k-mesh, further k-points of its own for the field's response, spin-polarised): 43 s on 16 vCPUs (AMD EPYC).", "PBEsol+U single point, 2 runs (8 atoms, spin-polarised): 7 s (100 k-points) and 12 s (432 k-points) on 4 vCPUs (AMD EPYC).", "PBEsol+U relaxation (8 atoms, 100 k-points, spin-polarised, 6 steps): 13 s on 4 vCPUs (AMD EPYC).", "PBEsol+U single point with band energies, 3 runs (8 atoms, 432 k-points, spin-polarised): from 11 s (bands at 24 k-points) to 21 s (bands at 146 k-points) on 4 vCPUs (AMD EPYC), summing to 44 s.", "PBEsol+U DFPT Γ-point phonons, permittivity and Born charges with their ground state (8 atoms, 100 k-points, further k-points of its own for the field's response, spin-polarised): 20 s on 16 vCPUs (AMD EPYC).", "Together these used 43 vCPU-minutes."]}}